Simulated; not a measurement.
{"formula": "La4SnTe3", "space_group": "I4/mmm", "property": "orbital make-up of the electronic states", "method": {"name": "r²SCAN+rVV10, with Löwdin's projections of the states", "program": "our DFT code", "known_error": "In our tests on 61 crystals, our DFT code and VASP agreed within 0.05 eV on a centre and 1 point on a share nine times in ten, but another choice of orbitals often changes a share by 10 to 60% of itself, and typically moves a centre by 0.1 eV, or by 0.3 for an early metal's d and 0.7 for a metal's p."}, "notes": ["Our DFT code projects the states on free atoms' orbitals, made orthogonal by Löwdin's method, and our own script averages over energy, so counts and shares are approximate.", "A shell's centre is the mean energy of the middle 80% of its filled states, over all its element's atoms, and its marks are the means around their 10% and 90% points. Its count includes its share of the bonds, so a formally empty shell has one too.", "Energies are from the Fermi level, and states are counted down to −12 eV, or −17 for La 5d, Sn 5s, Sn 5p, Te 5s and Te 5p. A shell may have gaps between its marks, so its centre is a mean and needn't be a level. Weight in a distant band can pull a mark far out, and the centre too.", "Densities of states are of both spins, and are converged to about 5%, except beside narrow peaks and in dips. Those at the Fermi level are averaged over about 0.1 eV, so beside a steep edge they take in its tail.", "The rest of the states lies in shells that aren't named, such as most elements' outer s, or in no orbital, as between the atoms. Most metals' empty p shells aren't projected on, so their neighbours' counts and shares take in part of that weight.", "The d shell of La is wide enough to take in part of the neighbours' states, so its weight in the filled states and at the Fermi level can be too high.", "The f shell of La is empty in the free atom, so its count is mixed in from other states, and its weight in the filled states and at the Fermi level depends much on the projection.", "These states are calculated without spin–orbit coupling, which would split Sn 5p and Te 5p."], "structure": {"cell": {"a": 6.491, "c": 12.998}, "sites": [["La", "4c", 0, 0.5, 0], ["La", "4e", 0, 0, 0.2458], ["Sn", "2a", 0, 0, 0], ["Te", "2b", 0, 0, 0.5], ["Te", "4d", 0, 0.5, 0.25]], "relaxed_in": "r²SCAN+rVV10", "starting_structure": "a calculated one, made by putting other elements into a structure from the Materials Project or the Crystallography Open Database and relaxing it with the learned potential PET-OMat"}, "values": {"filled_shells": {"La 5d": {"electrons_per_atom": 2.1, "centre_eV": -2.79, "lower_mark_eV": null, "upper_mark_eV": -0.5}, "La 4f": {"electrons_per_atom": 0.2, "centre_eV": -1.97, "lower_mark_eV": -4.2, "upper_mark_eV": -0.2}, "Sn 5s": {"electrons_per_atom": 1.4, "centre_eV": -7.01, "lower_mark_eV": -7.3, "upper_mark_eV": -6.2}, "Sn 5p": {"electrons_per_atom": 3.0, "centre_eV": -1.54, "lower_mark_eV": -2.5, "upper_mark_eV": -0.9}, "Te 5s": {"electrons_per_atom": 1.6, "centre_eV": -12.12, "lower_mark_eV": -12.4, "upper_mark_eV": -11.9}, "Te 5p": {"electrons_per_atom": 4.4, "centre_eV": -3.86, "lower_mark_eV": -4.6, "upper_mark_eV": -3.2}}, "states_at_the_fermi_level_per_eV_per_atom": 0.45, "mean_states_per_eV_per_atom_in_ranges_from_the_fermi_level": {"−1.5 to 0 eV": 0.41, "−0.3 to 0 eV": 0.39, "0 to 0.3 eV": 0.55, "0 to 1.5 eV": 2.11}, "shares_at_the_fermi_level_percent": {"La 5d": 70, "La 4f": 15, "Sn 5p": 6, "Te 5p": 5, "the rest": 5}, "states_at_the_fermi_level_per_eV_per_atom_of_its_element": {"La 5d": 0.62, "La 4f": 0.13, "Sn 5s": 0.004, "Sn 5p": 0.2, "Te 5s": 0.003, "Te 5p": 0.055}}, "ground_state": {"method": "r²SCAN+rVV10", "program": "our DFT code", "energy_above_hull_meV_per_atom": 0, "magnetic_order": "none"}, "notes_on_the_results": {"notes": ["Part of La 5d lies far down, among the s bands, which pull its lower mark down to −7.6 eV, so that isn't given as a value.", "Within 1.5 eV of the Fermi level the density of states, per eV and atom and averaged over about 0.1 eV, is highest (10.27) at the upper end of that range. Within 1.5 eV of the Fermi level it is lowest (0.17) at −0.90 eV."]}, "run_times": {"this_property": ["Our DFT code, r²SCAN+rVV10 single point with density of states (8 atoms, 6×6×6 k-mesh, 12×12×12 k-mesh for the density of states): 26 s on 16 vCPUs (AMD EPYC)."]}}